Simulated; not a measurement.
{"formula": "InGa3N4", "space_group": "Cm", "property": "core-level binding energy in X-ray photoemission", "of": {"line": "Ga 2p3/2"}, "method": {"name": "HSE06 without the valence electrons' spin–orbit coupling, with a core electron taken out of one atom in a supercell of 64 atoms, and the valence electrons relaxed (ΔSCF)", "program": "dft", "known_error": "In our tests without moments, this calculation in HSE06 put 15 measured lines of elements past Ti too low by 0.4 to 2.8 eV, so only differences between one element's crystals should be set against measurements."}, "notes": ["The hole leaves the supercell charged. The DFT code adds 0.36 eV for its periodic images, with the electrons' permittivity of 5.9 to 6.2 that it gives in r²SCAN.", "Counted from the valence band's top, an energy tells as much of that top as of the atom's charge, and a spectrum that is counted from the Fermi level would lie higher.", "The sites of Ga are numbered as the structure lists them, and a value without a site is the mean over its atoms.", "The energies are the calculation's own, with no measured line to set their scale. In the supercell, the DFT code's search for a lower state of the electrons was off. Satellites, vibrations and surfaces are left out.", "The remaining notes are on the crystal's structure and ground state.", "The gap in r²SCAN is typically 20 to 30% too narrow, by our tests."], "structure": {"cell": {"a": 12.063, "b": 3.266, "c": 5.681, "beta": 117.8}, "sites": [["In", "2a", 0, 0, 0], ["Ga", "2a", 0.2459, 0, 0.5812], ["Ga", "2a", 0.4981, 0, 0.5038], ["Ga", "2a", 0.7542, 0, 0.0913], ["N", "2a", 0.1994, 0, 0.1997], ["N", "2a", 0.4265, 0, 0.7427], ["N", "2a", 0.6864, 0, 0.6925], ["N", "2a", 0.9374, 0, 0.2919]], "relaxed_in": "r²SCAN", "starting_structure": "an ordered model of a disordered alloy, made by putting other elements into a structure from the Materials Project or the Crystallography Open Database and relaxing it with the learned potential PET-OMat"}, "values": {"binding_energy_from_the_valence_band_top_eV": 1112.57, "binding_energy_from_the_valence_band_top_by_site_eV": {"Ga1": 1112.58, "Ga2": 1112.48, "Ga3": 1112.64}, "counted_from": "the valence band's top"}, "ground_state": {"method": "r²SCAN", "program": "dft", "energy_above_hull_meV_per_atom": 55, "magnetic_order": "none"}, "notes_on_the_results": {"notes": ["The same calculation in plain r²SCAN gives a mean of 1118.52 eV. Part of that difference is the core's own, and alike in all of the element's crystals."]}, "run_times": {"this_property": ["HSE06 single point (8 atoms, 64 k-points): 15 s on 16 vCPUs (AMD EPYC).", "r²SCAN DFPT permittivity and Born charges with their ground state (8 atoms, 200 k-points, 1,080-point k-mesh for the density and further k-points of its own for the field's response): 48 s on 16 vCPUs (AMD EPYC).", "pydefect, image-charge correction: 2 s on 4 vCPUs (AMD EPYC).", "HSE06 ΔSCF core-level binding energy from a ground state and a spin-polarised core-hole run, 3 runs (64 atoms, 8 k-points): 13 to 14 min each on 32 vCPUs (AMD EPYC), summing to 41 min.", "r²SCAN single point (8 atoms, 64 k-points): 7 s on 4 vCPUs (AMD EPYC).", "r²SCAN ΔSCF core-level binding energy from a ground state and a spin-polarised core-hole run, 3 runs (64 atoms, 8 k-points): 67 to 69 s each on 16 vCPUs (AMD EPYC), summing to 3.4 min.", "Together these used 23 vCPU-hours."]}}